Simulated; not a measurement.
{"formula": "ZnIr2S4", "space_group": "Fd-3m", "property": "refractive index and optical absorption", "method": {"name": "r²SCAN by independent particles, moved to HSE06's gap, without excitons, local fields, phonons or spin–orbit coupling", "program": "dft", "known_error": "In our tests on 54 crystals with direct gaps over 1.2 eV, it missed the refractive index measured below the gap by 3% on average, while Abbe numbers were about a quarter too high, and absorption near the edge was often only half the measured."}, "notes": ["If p, d or f levels of Ir form a band edge, spin–orbit coupling mixes them, which can brighten a weak or forbidden transition, though not one that parity forbids.", "The onsets share the error of HSE06's gap. In our tests on nine compounds of Pd, Pt or Ir without moments, none an oxide, fluoride or chloride, HSE06 missed the measured gap by 0.3 eV on average, either way.", "Coordinates of k are in the reciprocal axes of the conventional cell.", "The remaining notes are on the crystal's structure and ground state.", "The gap in r²SCAN is typically 20 to 30% too narrow, by our tests."], "caution": "Some of these results are doubtful; see the notes after them.", "structure": {"origin_choice": 2, "cell": {"a": 9.996}, "sites": [["Zn", "8a", 0.125, 0.125, 0.125], ["Ir", "16d", 0.5, 0.5, 0.5], ["S", "32e", 0.2633, 0.2633, 0.2633]], "relaxed_in": "r²SCAN", "starting_structure": "a calculated one from the Open Quantum Materials Database"}, "values": {"refractive_index_at_long_wavelengths": 3.07, "electronic_permittivity": 9.39, "refractive_index_at_589_nm": 3.54, "abbe_number": null, "onset_of_direct_absorption_at_1_per_μm_eV": 2.18, "onset_above_band_gap_eV": 0.05, "onset_of_direct_absorption_at_10_per_μm_eV": 2.54, "direct_absorption_at_589_nm_per_μm": 0, "efficiency_of_an_ideal_solar_cell_0.5_μm_thick_by_direct_absorption_percent": 18.7}, "ground_state": {"method": "r²SCAN", "program": "dft", "energy_above_hull_meV_per_atom": 3, "magnetic_order": "none"}, "notes_on_the_results": {"notes": ["Every transition is moved up by 0.86 eV, which makes the least direct gap 2.14 eV, as in HSE06. That is also its band gap, to within 0.02 eV.", "The transition across r²SCAN's least direct gap, at a point near k = (0.94, 0, 0), is weak: its Kane energy 2|p|²/m is 0.08 eV, as a mean over polarisations. That is summed over the 2 transitions within about 0.03 eV of the lowest. The first transition at that point whose mean Kane energy is 1 eV or more lies 0.42 eV higher.", "Up to 9 eV, the mean ε₂, smoothed, has peaks of 12 at 4.3 eV, 10 at 5.7 eV and 11 at 6.8 eV.", "The index rises by 0.4275 from 656 to 486 nm, for an Abbe number of 6.0, which doesn't count, since the crystal absorbs at or near those wavelengths.", "Sunlight (AM1.5G) offers 11.9 mA/cm² above the band gap of 2.13 eV, of which a film 500 nm thick on a mirror, with no reflection at its front, absorbs 11.1. With only the radiative loss of a perfect absorber with that gap, a film's efficiency would be 18.7%."]}, "run_times": {"this_property": ["HSE06 single point with band energies (14 atoms, 4×4×4 k-mesh, bands at 1 k-point): 28 s on 16 vCPUs (AMD EPYC).", "r²SCAN single point with independent-particle optics, 2 runs (14 atoms, 4×4×4 k-mesh): 10 s (1 k-point for the optics, 40 empty bands) and 1.8 min (70 empty bands) on 4 vCPUs (AMD EPYC).", "Together these used 15 vCPU-minutes."]}}